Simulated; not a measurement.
{"formula": "Y3TaO7", "space_group": "C222_1", "property": "second-order optical susceptibility", "method": {"name": "r²SCAN perturbation theory to third order, for the electrons at low frequency with the ions held", "program": "The DFT code, with our own scripts for the figures over directions", "known_error": "In our tests on 17 crystals with gaps over 1.5 eV in r²SCAN, a main entry was typically 15% from the one measured with infrared light and at worst 3 times it, in NaNO₂, and small entries were far rougher."}, "notes": ["The response has local fields but no excitons, and keeps r²SCAN's own gap, which is about 4.1 eV on its k-mesh, though a mesh can miss the band edges.", "d is half of χ⁽²⁾, in Voigt's notation with x, y and z along a, b and c. Symmetry, and Kleinman's at low frequency, gives the entries that aren't listed, and all change sign in the inverted crystal.", "A powder's d is Kurtz and Perry's root mean square over orientations, which ignores phase matching. The largest d is a size, without its sign.", "Miller's ratio is the powder's d over the cube of the mean linear susceptibility.", "The values leave out spin–orbit coupling.", "The remaining notes are on the crystal's structure and ground state.", "In a wide-gap oxide of Ti, V, Nb, Ta, Mo or W, the gap in r²SCAN is typically 0 to 15% below the measured edge of absorption, by our tests."], "structure": {"cell": {"a": 7.506, "b": 10.491, "c": 7.431}, "sites": [["Y", "4a", -0.0327, 0, 0], ["Y", "8c", 0.2328, 0.2675, 0.2579], ["Ta", "4a", 0.4982, 0, 0], ["O", "4b", 0, 0.1396, 0.25], ["O", "4b", 0, 0.4331, 0.25], ["O", "4b", 0, 0.8711, 0.25], ["O", "8c", 0.1803, 0.3717, 0.5423], ["O", "8c", 0.2046, 0.3772, 0.9755]], "relaxed_in": "r²SCAN", "starting_structure": "a measured one from the Crystallography Open Database"}, "values": {"powder_d_pm_per_V": 0.13, "largest_d_with_pump_and_harmonic_polarised_alike_pm_per_V": 0.18, "light_polarised_for_that_d": "at θ = 55° from z and φ = 45° from x", "d_pm_per_V": {"d14": -0.15}, "refractive_indices_for_light_polarised": {"along a": 2.059, "along b": 2.059, "along c": 2.023}, "miller_ratio_pm_per_V": 0.004}, "ground_state": {"method": "r²SCAN", "program": "dft", "energy_above_hull_meV_per_atom": 0, "magnetic_order": "none"}, "run_times": {"this_property": ["r²SCAN DFPT Raman tensors and χ⁽²⁾ with their ground state (22 atoms, 3×3×3 k-mesh, 4×4×4 k-mesh for the field's response in a reduced basis): 17 min on 16 vCPUs (AMD EPYC)."]}}